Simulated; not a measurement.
{"formula": "Li3Cr2HfS6", "space_group": "C2/m", "property": "band gap", "method": {"name": "HSE06, without phonons or spin–orbit coupling", "program": "The DFT code, with its own PAW data", "known_error": "In our tests on 44 magnetic insulators of 3d metals, HSE06 missed the measured gap, mostly an edge of absorption, by 0.7 eV on average, and was usually too wide."}, "notes": ["HSE06 can open a false gap in a magnetic chalcogenide, pnictide or intermetallic compound of V, Cr, Fe, Co or Ni that is really a metal, or make a real gap far too wide: in one of our tests three times the measured one.", "The remaining notes are on the crystal's structure and ground state.", "Without a U, r²SCAN can turn an insulating sulfide or selenide with moments into a metal, as r²SCAN did GaV₄S₈ in our tests, though most such metals had no gap in HSE06 either.", "r²SCAN can give a metal moments that are too large, or that the real one lacks, and can choose the wrong order.", "r²SCAN puts the magnetic metals Cr, Fe and Co too low in energy beside many of their compounds, so this crystal's energy above the hull may be too high."], "values": {"band_gap_eV": 0.57, "gap_type": null, "least_direct_gap_eV": null}, "structure": {"cell": {"a": 6.166, "b": 10.801, "c": 6.38, "beta": 108.37}, "sites": [["Li", "2a", 0, 0, 0], ["Li", "4g", 0, 0.3328, 0], ["Cr", "4h", 0, 0.1676, 0.5], ["Hf", "2d", 0, 0.5, 0.5], ["S", "4i", 0.2405, 0, 0.7354], ["S", "8j", 0.2477, 0.1684, 0.267]], "relaxed_in": "r²SCAN", "starting_structure": "a calculated one from the Alexandria database"}, "ground_state": {"method": "r²SCAN", "program": "dft", "energy_above_hull_meV_per_atom": 33, "band_gap_eV": 0.0, "band_gap_with_spin_orbit_eV": 0.0, "magnetic_order": "antiferromagnetic"}, "notes_on_the_results": {"notes": ["The band edges were sought over the whole zone, but the least direct gap wasn't.", "HSE06's state is the lowest that the DFT code found in a search among other orbitals, spin states and valences, in the ground state's cell and magnetic order.", "It lies 9.8 meV per atom below the state that HSE06 reaches without a search, which has no gap.", "Atoms of Cr whose moments are alike in size in r²SCAN, at about 3.08 μB, have from 3.00 to 3.50 μB in it.", "Its electrons have less symmetry than the structure, which wasn't relaxed in that state.", "A distortion would probably widen the gap.", "The search can miss a lower state, and doesn't try orders of the charges or orbitals that need a larger cell.", "The gap is from a k-mesh of 40 points, and changes by under 1% on one of 126.", "The structure was relaxed as a metal's, since r²SCAN leaves it no gap.", "The remaining notes are on the crystal's structure and ground state.", "The ground state's Fermi level lies about 0.2 eV above a gap of about 1.5 eV, with 2 electrons between them for every 24 atoms."]}, "run_times": {"this_property": ["HSE06 single point (24 atoms, 40 k-points, spin-polarised): 40 s on 16 vCPUs (Intel Xeon).", "HSE06 search for a lower state of the electrons (24 atoms, 40 k-points, spin-polarised): 10 min on 16 vCPUs (Intel Xeon).", "HSE06 single point with a search for the band edges (24 atoms, 40 k-points, spin-polarised): 56 s on 16 vCPUs (Intel Xeon).", "HSE06 single point with a search for the band edges, on a denser k-mesh (24 atoms, 126 k-points, spin-polarised): 2.5 min on 16 vCPUs (Intel Xeon).", "Together these used 3.9 vCPU-hours."]}}